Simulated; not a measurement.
{"formula": "ZnAs4", "space_group": "P2_1/c", "property": "orbital make-up of the electronic states", "method": {"name": "r²SCAN, with Löwdin's projections of the states", "program": "our DFT code", "known_error": "In our tests on 61 crystals, our DFT code and VASP agreed within 0.05 eV on a centre and 1 point on a share nine times in ten, but another choice of orbitals often changes a share by 10 to 60% of itself, and typically moves a centre by 0.1 eV, or by 0.3 for an early metal's d and 0.7 for a metal's p."}, "notes": ["Our DFT code projects the states on free atoms' orbitals, made orthogonal by Löwdin's method, and our own script averages over energy, so counts and shares are approximate.", "A shell's centre is the mean energy of the middle 80% of its filled states, over all its element's atoms, and its marks are the means around their 10% and 90% points. Its count includes its share of the bonds, so a formally empty shell has one too.", "In our tests against measurement (in arXiv:1505.05245 and arXiv:2007.11150), r²SCAN put the d states of Zn and Cd 1.6 to 3.2 eV too high.", "Energies are from the Fermi level, and states are counted down to −17 eV. A shell may have gaps between its marks, so its centre is a mean and needn't be a level. Weight in a distant band can pull a mark far out, and the centre too.", "Densities of states are of both spins, and are converged to about 5%, except beside narrow peaks and in dips. Those at the Fermi level are averaged over about 0.1 eV, so beside a steep edge they take in its tail.", "The rest of the states lies in shells that aren't named, such as most elements' outer s, or in no orbital, as between the atoms. Most metals' empty p shells aren't projected on, so their neighbours' counts and shares take in part of that weight."], "caution": "The crystal's structure or ground state is in some doubt; see the notes after the results.", "structure": {"cell": {"a": 5.299, "b": 5.388, "c": 7.799, "beta": 99.02}, "sites": [["Zn", "2a", 0, 0, 0], ["As", "4e", 0.2187, 0.2049, 0.7496], ["As", "4e", 0.386, 0.6332, 0.0915]], "relaxed_in": "r²SCAN", "starting_structure": "a calculated one from the Open Quantum Materials Database"}, "values": {"filled_shells": {"Zn 3d": {"electrons_per_atom": 10.0, "centre_eV": -7.5, "lower_mark_eV": -7.6, "upper_mark_eV": -7.3}, "As 4s": {"electrons_per_atom": 1.7, "centre_eV": -11.3, "lower_mark_eV": -14.5, "upper_mark_eV": -5.2}, "As 4p": {"electrons_per_atom": 3.5, "centre_eV": -3.92, "lower_mark_eV": -9.1, "upper_mark_eV": -1.3}}, "states_at_the_fermi_level_per_eV_per_atom": 0.028, "mean_states_per_eV_per_atom_in_ranges_from_the_fermi_level": {"−1.5 to 0 eV": 0.25, "−0.3 to 0 eV": 0.035, "0 to 0.3 eV": 0.051, "0 to 1.5 eV": 0.29}, "shares_at_the_fermi_level_percent": {"As 4p": 84, "As 4s": 7, "Zn 3d": 1, "the rest": 7}, "states_at_the_fermi_level_per_eV_per_atom_of_its_element": {"Zn 3d": 0.002, "As 4s": 0.002, "As 4p": 0.03}}, "ground_state": {"method": "r²SCAN", "program": "our DFT code", "energy_above_hull_meV_per_atom": 76, "magnetic_order": "none"}, "notes_on_the_results": {"notes": ["Within 1.5 eV of the Fermi level the density of states, per eV and atom and averaged over about 0.1 eV, is highest (0.58) at +1.25 eV. Within 1.5 eV of the Fermi level it is lowest (0.021) at −0.05 eV.", "The remaining notes are on the crystal's structure and ground state.", "Another structure of this formula, one built by analogy with a form of MgAs₄, in space group P4_12_12, lies 8 meV per atom below the crystal."]}, "run_times": {"this_property": ["Our DFT code, r²SCAN single point with density of states (10 atoms, 245 k-points, 1,404-point k-mesh for the density of states): 35 s on 16 vCPUs (AMD EPYC)."]}}